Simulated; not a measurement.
{"formula": "Sr3CaPd8", "space_group": "R3m", "property": "optical response and colour of a metal", "method": {"name": "r²SCAN", "program": "dft", "known_error": "In our tests on 21 metals, its reflectance near 633 nm missed the measured one by 4 percentage points in the median, but by 19 to 28 in copper, TiN and AuAl₂, and in an earlier test by 38 in VN."}, "notes": ["The spectrum is that of independent particles, without local fields or spin–orbit coupling. The free electrons' damping isn't calculated, but taken as 0.1 eV. The transitions between bands are smeared by 0.1 eV, and their lifetimes, which would smooth peaks and dips, are left out.", "A reflectance is a flat surface's at normal incidence, and the colour is that of its mirror reflection in daylight. They and ε are means over polarisations. The film is free-standing and has that mean ε, and the sunlight is AM1.5G. The sphere is far smaller than the wavelength, and a value for a range is a mean over photon energy. The dip is the lowest clear local minimum from 390 to 750 nm, and its place is only rough.", "The lowest plasmon is taken as the first energy at which ε₁ rises through zero with an ε₂ under 2, or under 5 if that zero is sharp. The strongest peak of energy loss can lie far higher. Over 8 eV ε₁ often grazes zero, so the plasmon can be many eV wide, and another zero could have counted. Its energy hasn't been tested against measurement."], "structure": {"cell": {"a": 5.525, "c": 27.055}, "sites": [["Sr", "3a", 0, 0, 0], ["Sr", "3a", 0, 0, 0.1256], ["Sr", "3a", 0, 0, 0.5019], ["Ca", "3a", 0, 0, 0.6264], ["Pd", "3a", 0, 0, 0.3131], ["Pd", "3a", 0, 0, 0.8134], ["Pd", "9b", 0.1664, 0.8336, 0.8977], ["Pd", "9b", 0.1673, 0.8327, 0.3957]], "relaxed_in": "r²SCAN", "starting_structure": "a calculated one from the Alexandria database"}, "values": {"unscreened_plasma_energy_of_free_electrons_eV": 2.94, "polarisation_of_plasmon_and_onset": "none, as they are those of the mean ε", "lowest_plasmon_eV": 8.16, "interband_onset_eV": null, "reflectance_percent": {"450 nm": 45, "550 nm": 60, "633 nm": 59, "650 nm": 58}, "permittivity_at_633_nm": {"ε1": -3.7, "ε2": 22}, "dip_in_reflectance": {"wavelength_nm": 740, "reflectance_percent": 57}, "interband_ε2": {"0.5 eV": 26, "0.75 eV": 28, "1 eV": 31, "1.25 eV": 32, "1.5 eV": 29, "2 eV": 22, "3 eV": 9.9, "5 eV": 5.1}, "plasmonic_quality_−ε1/ε2_at_633_nm": 0.16, "colour_CIELAB": {"L*": 81, "a*": -3, "b*": 12, "C*": 12}, "sunlight_absorbed_by_an_opaque_piece_percent": 44, "daylight_through_a_10_nm_film_percent": 27, "width_of_hyperbolic_range_eV": 0.0, "absorption_of_a_small_sphere_in_water_um2_per_um3": {"400 to 700 nm": 21, "700 to 1350 nm": 4.6}, "mean_interband_ε2_from_800_to_2500_nm": 30}, "ground_state": {"method": "r²SCAN", "program": "dft", "energy_above_hull_meV_per_atom": 5, "magnetic_order": "none"}, "notes_on_the_results": {"notes": ["The free electrons' plasma energy is 2.94 eV (3.0 across c and 2.9 along c). The mean ε₁ first rises through zero at 0.50 eV, but with an ε₂ of 33 that is too damped to count as a plasmon. The lowest zero that is sharp, or has little loss, is the plasmon at 8.16 eV.", "Up to 8 eV, the mean ε₂ of the transitions between bands has a local peak of 35 at 1.3 eV. It is already over 1 at 0.3 eV, the lowest energy that is looked at, so no onset is given. A clear window, in which it stays under 1 just above the plasmon, is looked for only where the plasmon lies under 5 eV.", "The absorption of a small sphere of it in water has no strong, clear peak between 0.5 and 5 eV, but rises to 92 μm² per μm³ by 5 eV. The sphere's plasmon needs ε₁ near −3.5 and a small ε₂.", "From 1.62 eV to 1.72 eV, ε₁ is negative for one polarisation and positive for another. But to count as hyperbolic it has to be larger in size than ε₂ in both, and no such range is 0.05 eV wide. Within that stretch it comes nearest at 1.68 eV, where ε is −0.35 + 25i across c and 0.34 + 25i along c."]}, "run_times": {"this_property": ["r²SCAN single point with independent-particle optics (12 atoms, 256 k-points, 223 bands, k·p interpolation between the k-points): 3.0 min on 4 vCPUs (Intel Xeon)."]}}